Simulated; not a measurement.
{"formula": "Cu2HgSiSe4", "space_group": "Pmn2_1", "property": "refractive index and optical absorption", "method": {"name": "r²SCAN by independent particles, moved to HSE06's gap, without excitons, local fields, phonons or spin–orbit coupling", "program": "dft", "known_error": "In our tests on 54 crystals with direct gaps over 1.2 eV, it missed the refractive index measured below the gap by 3% on average, while Abbe numbers were about a quarter too high, and absorption near the edge was often only half the measured."}, "notes": ["The onsets share the error of HSE06's gap. In our tests on 80 compounds of Cu or Ag, HSE06 missed the measured gap by 0.35 eV on average, and was usually too narrow.", "The remaining notes are on the crystal's structure and ground state.", "r²SCAN puts Cu's and Ag's filled d levels too high, so such a compound's gap is typically 0.6 to 1.1 eV too narrow, and can close."], "caution": "Some of these results are doubtful; see the notes after them.", "values": {"refractive_index_at_long_wavelengths": 2.96, "electronic_permittivity": 8.78, "refractive_index_at_589_nm": 3.23, "refractive_index_at_589_nm_by_polarisation": {"along a": 3.23, "along b": 3.22, "along c": 3.25}, "birefringence_at_long_wavelengths": 0.075, "birefringence_at_589_nm": 0.028, "abbe_number": null, "onset_of_direct_absorption_at_1_per_μm_eV": 1.12, "onset_above_band_gap_eV": 0.07, "onset_of_direct_absorption_at_10_per_μm_eV": 2.08, "direct_absorption_at_589_nm_per_μm": 10, "efficiency_of_an_ideal_solar_cell_0.5_μm_thick_by_direct_absorption_percent": 30.2}, "structure": {"cell": {"a": 8.035, "b": 6.81, "c": 6.589}, "sites": [["Cu", "4b", 0.2517, 0.1738, 0], ["Hg", "2a", 0, 0.6493, 0.002], ["Si", "2a", 0, 0.3214, 0.4939], ["Se", "2a", 0, 0.2886, 0.8426], ["Se", "2a", 0, 0.6492, 0.4066], ["Se", "4b", 0.2268, 0.1574, 0.3642]], "relaxed_in": "r²SCAN", "starting_structure": "a calculated one from the Materials Project"}, "ground_state": {"method": "r²SCAN", "program": "dft", "energy_above_hull_meV_per_atom": 0, "magnetic_order": "none"}, "notes_on_the_results": {"notes": ["Every transition is moved up by 0.75 eV, which makes the least direct gap 1.05 eV, as in HSE06. That is also its band gap.", "The transition across r²SCAN's least direct gap, at Γ, is allowed: its Kane energy 2|p|²/m is 1.15 eV, as a mean over polarisations (3.4 along a, 0.00 along b and 0.00 along c). Another strong transition lies only 0.11 eV higher, and isn't counted.", "Some polarisation reaches 1 per μm at 1.06 eV, and at 1.19 eV all of them do, a spread of 0.13 eV. By axis, it is first reached at 1.06 eV along a, 1.14 eV along b and 1.19 eV along c.", "Up to 8 eV, the mean ε₂, smoothed, has peaks of 7.3 at 3.6 eV, 9.9 at 4.6 eV and 7.9 at 7.3 eV.", "Light of 589 nm lies above the direct gap, so the index there is the real part of a complex one, which we haven't tested and which can change fast with the wavelength. The mean index rises by 0.0393 from 656 to 486 nm, for an Abbe number of 56.6, which doesn't count, since the crystal absorbs at or near those wavelengths.", "Sunlight (AM1.5G) offers 45.8 mA/cm² above the band gap of 1.05 eV, of which a film 500 nm thick on a mirror, with no reflection at its front, absorbs 43.4. With only the radiative loss of a perfect absorber with that gap, a film's efficiency would be 30.2%. That is as uncertain as the absorption near the edge.", "The shift exceeds the gap that it corrects, so the strength of the absorption near the edge is uncertain. If p, d or f levels of Hg form a band edge, spin–orbit coupling mixes them, which can shrink the spread between polarisations.", "Spin–orbit coupling, which is left out, narrows the least direct gap by 0.06 eV, and may move the onsets by as much."]}, "run_times": {"this_property": ["HSE06 single point with band energies (16 atoms, 54 k-points, bands at 1 k-point): 61 s on 16 vCPUs (AMD EPYC).", "r²SCAN single point with independent-particle optics, 2 runs (16 atoms, 96 k-points): 70 s (1 k-point for the optics, 20 empty bands) and 27 min (68 empty bands) on 4 vCPUs (AMD EPYC).", "Together these used 2.2 vCPU-hours."]}}